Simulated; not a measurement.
{"formula": "ZnAl2S4", "space_group": "I-4", "property": "lattice thermal conductivity", "of": {"temperature_K": 300}, "method": {"name": "the phonons' Boltzmann equation with three-phonon, four-phonon and isotope scattering, and wave-like tunnelling between branches, on forces from r²SCAN", "program": "The DFT code, phono3py 4.13 and FourPhonon 1.3, with our own scripts for the force constants", "known_error": "In our test of r²SCAN near 300 K on 44 crystals that are bonded in three dimensions, it lay typically 13% above single crystals' measured values and 50% above polycrystals', and one in ten was off by a factor of 2."}, "notes": ["The conductivity is a mean over directions, for the perfect lattice as it is at 0 K, whether or not that survives to this temperature.", "The force constants were fitted to the forces in 206 randomly displaced supercells, with Born charges found by perturbation theory with r²SCAN.", "The strongest bonds set the cubic forces' share, which says little of a loosely held atom.", "The carriers' medians are weighted by the heat that each mode carries, and that of the free path needn't be the product of the other two. These medians follow whichever modes still carry the heat, so more scattering can raise them.", "Branches are counted from the lowest at each wavevector.", "The phonons' mesh has 1,694 wavevectors, and a listed mode's share of the heat is that of all its equivalent wavevectors together. The modes nearest Γ also stand for the longer waves that the mesh misses, so their shares, and those of the lowest frequencies, depend on the mesh.", "The grains' walls are taken to scatter every phonon. The values by axis within one grain include tunnelling.", "The crystal is taken as perfectly ordered, and any mixing of its elements on one kind of site, as in a solid solution, would usually lower the conductivity, and greatly if their masses differ widely.", "An element's sites are numbered in the order in which the structure lists them.", "Wavevectors q are in the reciprocal axes of the conventional cell.", "The remaining notes are on the crystal's structure and ground state.", "The gap in r²SCAN is typically 20 to 30% too narrow, by our tests."], "structure": {"cell": {"a": 5.314, "c": 10.348}, "sites": [["Zn", "2a", 0, 0, 0], ["Al", "2b", 0, 0, 0.5], ["Al", "2c", 0, 0.5, 0.25], ["S", "8g", 0.2434, 0.2433, 0.6291]], "relaxed_in": "r²SCAN", "starting_structure": "a calculated one from the Open Quantum Materials Database"}, "values": {"conductivity_W_per_m_K": 14, "conductivity_by_axis_W_per_m_K": {"a": 14, "b": 14, "c": 15}, "isotopically_pure_conductivity_W_per_m_K": 15, "conductivity_in_100_nm_grains_W_per_m_K": 5.7, "conductivity_by_axis_within_one_100_nm_grain_W_per_m_K": {"a": 5.5, "b": 5.5, "c": 6.1}, "frequency_below_which_heat_is_carried_in_100_nm_grains_cm-1": {"50%": 71, "90%": 140}, "percent_of_heat_by_the_lowest_three_branches_in_100_nm_grains": 86, "lattice_thermal_diffusivity_mm2_per_s": 8.3, "isochoric_heat_capacity_MJ_per_m3_K": 1.69, "heat_carriers": {"median_free_path_nm": 180, "median_speed_km_per_s": 3.3, "median_lifetime_ps": 45, "percent_of_heat_capacity_that_carries_half_the_heat": 0.74}, "frequency_below_which_heat_is_carried_cm-1": {"50%": 52, "90%": 90}, "percent_of_heat_by_frequency_cm-1": {"0 to 20": 7, "20 to 40": 26, "40 to 60": 26, "60 to 80": 25, "80 to 100": 9, "100 to 120": 1, "120 to 140": 1, "over 140": 4}, "percent_of_heat_by_branch": {"1": 37, "2": 31, "3": 26, "4": 1, "5": 0, "6": 1, "7 to 21": 4}, "modes_that_carry_the_most_heat": [{"branch": 3, "at": "q = (1/11, 0, 0)", "equivalent_wavevectors": 4, "frequency_cm-1": 29, "speed_km_per_s": 5.0, "lifetime_ps": 160, "percent_of_heat": 3.9}, {"branch": 3, "at": "q = (1/11, 0, 1/7)", "equivalent_wavevectors": 8, "frequency_cm-1": 43, "speed_km_per_s": 5.7, "lifetime_ps": 71, "percent_of_heat": 3.5}, {"branch": 1, "at": "q = (1/11, 0, 1/7)", "equivalent_wavevectors": 8, "frequency_cm-1": 19, "speed_km_per_s": 2.7, "lifetime_ps": 300, "percent_of_heat": 3.3}, {"branch": 2, "at": "q = (1/11, 0, 0)", "equivalent_wavevectors": 4, "frequency_cm-1": 22, "speed_km_per_s": 3.8, "lifetime_ps": 220, "percent_of_heat": 3.1}, {"branch": 3, "at": "q = (0, 0, 1/7)", "equivalent_wavevectors": 2, "frequency_cm-1": 25, "speed_km_per_s": 5.3, "lifetime_ps": 270, "percent_of_heat": 2.7}, {"branch": 1, "at": "q = (1/11, 0, 0)", "equivalent_wavevectors": 4, "frequency_cm-1": 21, "speed_km_per_s": 3.7, "lifetime_ps": 200, "percent_of_heat": 2.6}, {"branch": 2, "at": "q = (1/11, 1/11, 1/7)", "equivalent_wavevectors": 8, "frequency_cm-1": 29, "speed_km_per_s": 3.4, "lifetime_ps": 110, "percent_of_heat": 1.8}, {"branch": 3, "at": "q = (1/11, 1/11, 0)", "equivalent_wavevectors": 4, "frequency_cm-1": 45, "speed_km_per_s": 5.3, "lifetime_ps": 77, "percent_of_heat": 1.7}], "heat_capacity_weighted_anharmonic_linewidth_percent_of_frequency": 0.78, "cubic_forces_at_classical_thermal_displacements_percent_of_harmonic": 17, "four_phonon_percent_of_heat_carrying_phonons_scattering": 7, "tunnelling_percent_of_conductivity": 0}, "ground_state": {"method": "r²SCAN", "program": "dft", "energy_above_hull_meV_per_atom": 0, "magnetic_order": "none"}, "notes_on_the_results": {"notes": ["The conductivity would be 7% higher without four-phonon scattering, and 1% lower in the relaxation-time approximation.", "Our own correction for the longest sound waves, which phono3py's mesh samples poorly, gives 12% of the conductivity.", "By the fitted force constants, the lowest optical mode at Γ is 120 cm⁻¹, moving the atoms mostly perpendicular to c, with 47% of its kinetic energy on S, 43% on Zn and 10% on Al; and the lowest mode of the waves that double the cell, at q = (1/2, 0, 1/2), is 73 cm⁻¹, with 43% of its kinetic energy on Zn, 40% on S and 17% on Al (11% on Al2). A mode can be low because its atoms are heavy, so these shares needn't show which atom is held most loosely.", "A separate calculation of its harmonic spectrum, by frozen waves, found no imaginary mode at its own wavevectors."]}, "run_times": {"this_property": ["Drawing of randomly displaced supercells: 1 s on 4 vCPUs (AMD EPYC).", "r²SCAN single point, 52 runs: from 5 s (35 atoms, 12 k-points) to 11 s (35 atoms, 24 k-points) on 16 vCPUs, summing to 6.1 min.", "r²SCAN single point, 158 runs: from 7 s (21 atoms, 12 k-points) to 20 s (35 atoms, 9 k-points) on 4 vCPUs (AMD EPYC), summing to 31 min.", "r²SCAN DFPT permittivity and Born charges with their ground state (7 atoms, 75 k-points, further k-points of its own for the field's response): 14 s on 4 vCPUs (AMD EPYC).", "phono3py and FourPhonon, phonon Boltzmann transport with three-phonon scattering and randomly sampled four-phonon processes, after a fit of force constants to given forces (7 atoms, 1,694 three-phonon q-points): 4.5 min on 16 vCPUs (AMD EPYC).", "Together these used 4.9 vCPU-hours."]}}